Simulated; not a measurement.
{"formula": "Rb2Sn(IO3)6", "space_group": "R-3", "property": "effective masses", "method": {"name": "r²SCAN without spin–orbit coupling or phonons, as the bare bands' conductivity masses, averaged over each edge's carriers at 300 K", "program": "The DFT code and BoltzTraP2 26.3.1", "known_error": "We have no test on bands as narrow as its holes', whose masses depend strongly on the functional, and whose real carriers often hop as small polarons, while in our tests the electrons' masses of 12 semiconductors were 8% off HSE06's."}, "notes": ["A carrier's mass is the harmonic mean over directions.", "The distance to the next band is the least at one k-point, among the states within 0.1 eV of the edge.", "Spin–orbit coupling on its heavy atoms can change the masses markedly.", "Coordinates of k are in the reciprocal axes of the conventional cell.", "The remaining notes are on the crystal's structure and ground state.", "The gap in r²SCAN is typically 20 to 30% too narrow, by our tests."], "values": {"electron_mass_mₑ": 1.1, "electron_masses_by_direction_mₑ": {"in the ab plane": 0.97, "along c": 1.8}, "electron_density_of_states_mass_mₑ": 1.1, "effective_density_of_conduction_states_at_300_K_per_cm3": 2.9e+19, "conduction_bottom_at": "zone-boundary point k = (0, 1, 0.5)", "distance_to_the_next_conduction_band_eV": 0.26, "hole_mass_mₑ": 9.4, "hole_masses_by_direction_mₑ": {"in the ab plane": 9.4, "along c": 9.4}, "hole_density_of_states_mass_mₑ": 13, "effective_density_of_valence_states_at_300_K_per_cm3": 1.2e+21, "valence_top_at": "near k = (0.21, 0.21, 0)", "distance_to_the_next_valence_band_eV": 0.0}, "structure": {"cell": {"a": 11.523, "c": 11.563}, "sites": [["Rb", "6c", 0, 0, 0.334], ["Sn", "3a", 0, 0, 0], ["I", "18f", 0.0177, 0.4033, 0.7786], ["O", "18f", 0.043, 0.5733, 0.3588], ["O", "18f", 0.0637, 0.1589, 0.1116], ["O", "18f", 0.0669, 0.5433, 0.1223]], "relaxed_in": "r²SCAN", "starting_structure": "a calculated one from the Materials Cloud three-dimensional crystals database, as copied in the data set Massive Atomic Diversity"}, "ground_state": {"method": "r²SCAN", "program": "dft", "energy_above_hull_meV_per_atom": 0, "magnetic_order": "none"}, "run_times": {"this_property": ["r²SCAN single point with band energies, 5 runs (27 atoms, 3×3×3 k-mesh): from 7 s (bands at 26 k-points) to 44 s (bands at 320 k-points) on 16 vCPUs, summing to 2.4 min.", "r²SCAN single point with band energies (27 atoms, 3×3×3 k-mesh, bands at 1 k-point): 11 s on 4 vCPUs (AMD EPYC).", "BoltzTraP2, band interpolation and Boltzmann transport (27 atoms, 9 bands, 424 irreducible k-points): 5 s on 4 vCPUs (AMD EPYC).", "Together these used 39 vCPU-minutes."]}}